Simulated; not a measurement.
{"formula": "TaNi4Pt", "space_group": "F-43m", "property": "magnetic ordering temperature, exchange couplings and magnons", "method": {"name": "r²SCAN linear response, with a classical Monte Carlo", "program": "The DFT code and UppASD 6.0.2"}, "notes": ["The spins are turned slightly, with all the electrons free to relax, and the energy is mapped on E = −Σ J e·e over pairs of unit vectors, so a positive J favours parallel spins.", "The Curie–Weiss temperature is much rougher than an ordering temperature, and can have the wrong sign where couplings compete.", "A coupling's neighbours are the number of such pairs that an atom of its first site has, on average.", "The values leave out spin–orbit coupling."], "caution": "Some of these results are doubtful; see the notes after them.", "structure": {"cell": {"a": 6.621}, "sites": [["Ta", "4a", 0, 0, 0], ["Ni", "16e", 0.6248, 0.6248, 0.6248], ["Pt", "4c", 0.25, 0.25, 0.25]], "relaxed_in": "r²SCAN", "starting_structure": "a calculated one from the Alexandria database"}, "values": {"curie_temperature_K": 53, "mean_field_temperature_K": 99, "curie_weiss_temperature_K": 99, "model_keeps_the_order": true, "magnon_bandwidth_meV": 329, "mean_spins_with_what_they_induce_μB": {"Ni": 0.23}, "chief_couplings": [{"pair": "Ni–Ni", "distance_Å": 2.34, "neighbours": 3, "J_meV": 5.64}, {"pair": "Ni–Ni", "distance_Å": 2.34, "neighbours": 3, "J_meV": 3.33}, {"pair": "Ni–Ni", "distance_Å": 4.05, "neighbours": 12, "J_meV": 0.24}, {"pair": "Ni–Ni", "distance_Å": 4.68, "neighbours": 6, "J_meV": -0.13}, {"pair": "Ni–Ni", "distance_Å": 4.68, "neighbours": 6, "J_meV": 0.03}, {"pair": "Ni–Ni", "distance_Å": 5.23, "neighbours": 6, "J_meV": -0.41}, {"pair": "Ni–Ni", "distance_Å": 5.23, "neighbours": 6, "J_meV": -0.24}, {"pair": "Ni–Ni", "distance_Å": 6.19, "neighbours": 12, "J_meV": 0.16}, {"pair": "Ni–Ni", "distance_Å": 6.19, "neighbours": 12, "J_meV": 0.04}, {"pair": "Ni–Ni", "distance_Å": 7.02, "neighbours": 6, "J_meV": -0.42}, {"pair": "Ni–Ni", "distance_Å": 7.02, "neighbours": 12, "J_meV": -0.02}]}, "ground_state": {"method": "r²SCAN", "program": "dft", "energy_above_hull_meV_per_atom": 0, "magnetic_order": "ferromagnetic", "kind_of_order_is_decided_in_this_method": false}, "notes_on_the_results": {"notes": ["In this calculation it is a metal.", "All of one atom's couplings add up to: Ni +25.5 meV. The model fades them out between 12 and 24 Å, and each sum is of the faded ones, though the chief couplings are given whole.", "In the model this order is stable against every small turn, so no spiral, canting or other order lies lower.", "Moments this small change their size as they turn, which the model leaves out, so the temperatures may be wrong by a factor of two or more. Couplings that oppose this order cancel 35% of those that favour it. The Monte Carlo's figure is sensitive to errors in that share.", "The magnons are from linear spin-wave theory without anisotropy, and the stiffness D of ħω = Dq² is 341 meV Å². That is an exchange stiffness A of 1.7 pJ/m. But the long waves depend too much on distant couplings for that to be given as a value. The higher magnons would be broadened by the electrons' spin flips. The model holds these small moments at a fixed size, so its magnons may be far off.", "The response is on a k-mesh of 1,331 points, with a smearing of 0.1 eV.", "A metal's distant couplings converge slowly. In our test on 142 metals of up to 16 atoms, by the force theorem, a k-mesh 1.5 times as fine, with the couplings faded out by 36 Å, changed the mean-field temperature by a median 1%. It changed those stiffnesses and magnon speeds that we would give as values by a median 3%, and one in ten by over 14%, and it reversed the order's stability against small turns in 9 of the metals.", "The remaining notes are on the crystal's structure and ground state.", "The magnetic order is undecided, since the lowest states are too close to rank with confidence. DFT often gives a metal weak moments that the real one lacks, so this one's may not be real."]}, "run_times": {"this_property": ["r²SCAN single point (6 atoms, 6×6×6 k-mesh, spin-polarised, light settings): 9 s on 4 vCPUs (AMD EPYC).", "r²SCAN single point with exchange couplings (6 atoms, 11×11×11 k-mesh, spin-polarised): 17 min on 8 vCPUs (Intel Xeon).", "UppASD, classical Heisenberg Monte Carlo temperature scan with the model's ground state and spin waves (4 spins and 6,464 couplings per cell, supercells of some thousands of spins): 11 min on 4 vCPUs (AMD EPYC).", "Together these used 3.0 vCPU-hours."]}}